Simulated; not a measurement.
{"material": "Cu₃Au(111) on Mg-ended KMgF₃(001) (cubic perovskite structure)", "family": "metal films on oxides and halides", "design": {"metal": "Cu3Au(111)", "substrate": "KMgF3(001):Mg"}, "interface": "Cu₃Au(111) on Mg-ended KMgF₃(001) (cubic perovskite structure)", "metal_structure": "L1₂", "model": "A clean film on a clean face, at 0 K. It is strained to a common cell with at least six of its atoms to a layer, and never to a smaller one or a multiple of that, even where the two lattices match, so it usually meets the face at many different sites. The work of adhesion is the work to part them, or twice the metal's surface energy if that is less. The contact angle follows from it by the Young–Dupré equation.", "method": "r²SCAN+rVV10 with PAW at 450 eV, in the DFT code. The learned potential PET-MAD searched for the face's reconstruction and the film's placing, and DFT relaxed the lowest that it found, with the ceramic's lower half held and the film's outer layers rigid. There is no dipole correction. Each material's crystal and surface energy, and an insulator's band edges, were calculated once beforehand, and aren't among this design's timed runs.", "check_against_measurements": {"summary": "The work of adhesion was compared with published wetting, mostly read at second hand (Harding 1970, Ogino 1973, Li 1992, Gladkikh 2015, and others). Nearly all is of liquid drops, whose works were divided by 0.78, the median ratio of the liquids' measured tensions to the calculated surface energies. On 46 pairs, changes were 0.73 J/m² off, against 0.84 for predicting none, but changes of substrate alone were no better than predicting none, and Fe, Co and Ni on silica came out about 1 J/m² too low. So the least change is supported only for a change of metal. A single contact angle, fitted to all pairs, does better, at 0.60. Pairs that reacted in the laboratory were left out, though some are allowed here, such as Ti on MgO. The angle was not scored, and the height and the barrier are unchecked. Three pairs that were found later, on Y₂O₃ and BaTiO₃, were missed by 0.4 to 0.6 J/m², and leave those figures nearly as they are. Only 16 of the listed crystals were compared, so the rest are unchecked, as are films of Sb, Bi and compounds.", "properties": {"work of adhesion": {"bar": "missed, with an error in a change of 0.73 J/m² where at most 0.45 was allowed, and 73% of signs right where 80% were needed", "least_change_taken_as_resolved": "0.8 J/m²"}}, "failed": {"a work of adhesion's change between two substrates": "an error in a change of 0.68 J/m², against a bar of 0.45 and 0.60 for predicting no change"}}, "known_limit": "The work to part is the strained film's, while the metal's surface energy is the unstrained one. The contact angle, the cap on the work of adhesion and any interface energy therefore mix the two, and may be biased where the strain changes the film's area by over 5%, as it does in this cell. The size of that bias wasn't calculated.", "warnings": ["This face's ending names its highest atoms, or an ionic crystal's highest cation, which needn't make up its whole outer plane.", "The film is perfectly ordered, and none of its elements is let gather at a face. Its contact angle is only formal."], "work_of_adhesion_J_per_m2": 0.5, "work_to_part_J_per_m2": 0.5, "work_to_part_before_sides_relax_J_per_m2": 0.55, "work_to_part_by_PET_MAD_J_per_m2": 0.28, "given_back_as_sides_relax_J_per_m2": {"film": 0.02, "ceramic": 0.03}, "contact_angle_degrees": 134, "metal_surface_energy_J_per_m2": 1.63, "ceramic_surface_energy_mean_of_both_faces_J_per_m2": 0.71, "first_layer_above_highest_ceramic_atom_angstrom": 2.52, "first_layer_to_nearest_ceramic_atom": {"Au–K": {"least_angstrom": 4.64, "mean_angstrom": 4.91, "film_atoms": 3, "film_atoms_near_the_least": 1, "near_means_within_angstrom": 0.35}, "Au–F": {"least_angstrom": 3.13, "mean_angstrom": 3.2, "film_atoms": 3, "film_atoms_near_the_least": 3, "near_means_within_angstrom": 0.35}, "Au–Mg": {"least_angstrom": 2.88, "mean_angstrom": 3.21, "film_atoms": 3, "film_atoms_near_the_least": 2, "near_means_within_angstrom": 0.35}, "Cu–K": {"least_angstrom": 4.81, "mean_angstrom": 5.0, "film_atoms": 9, "film_atoms_near_the_least": 8, "near_means_within_angstrom": 0.35}, "Cu–F": {"least_angstrom": 2.44, "mean_angstrom": 2.92, "film_atoms": 9, "film_atoms_near_the_least": 2, "near_means_within_angstrom": 0.35}, "Cu–Mg": {"least_angstrom": 2.94, "mean_angstrom": 3.24, "film_atoms": 9, "film_atoms_near_the_least": 3, "near_means_within_angstrom": 0.35}}, "in_the_top_angstrom_of_a_cell_of_the_bare_face": "2 F and 1 Mg", "area_angstrom2": 78.5, "film_principal_strains": [0.0663, 0.026], "angle_as_laid_between_film_shortest_in_plane_bond_and_face_shortest_repeat_degrees": 14.0, "k_mesh": [5, 2, 1], "electron_barrier_with_HSE06_edges_eV": 4.81, "ceramic_HSE06_gap_on_its_mesh_eV": 9.72, "barrier_range_over_the_middle_atoms_eV": 0.19, "barrier_definition": "The bulk's HSE06 conduction edge, lined up on the electrostatic potential at the slab's middle atoms, less the slab's r²SCAN+rVV10 Fermi level. The range is the span of those atoms' line-ups. That span is between single sites of a thin, relaxed slab, and isn't the mean's error. In 173 test designs the innermost atoms alone moved the mean by at most about 0.25 eV.", "bulk_HSE06_and_r2SCAN_edges_seconds_on_16_CPUs": 21, "crystals": ["KMgF₃ is indexed in Pm-3m, with a = 3.962 Å, as DFT relaxed it. It started from the Crystallography Open Database's entry 9006966, which PET-MAD relaxed first.", "Cu₃Au is indexed in Pm-3m, with a = 3.716 Å, as DFT relaxed it. It started from the Crystallography Open Database's entry 9013496, which PET-MAD relaxed first."], "structure_relaxed_by_PET_MAD": {"cell_angstrom": [[3.962, 3.962, 0.0], [-11.886, 7.924, 0.0], [0.0, 0.0, 29.922]], "elements": ["K", "K", "K", "K", "K", "F", "F", "F", "F", "F", "Mg", "Mg", "Mg", "Mg", "Mg", "F", "F", "F", "F", "F", "F", "F", "F", "F", "F", "K", "K", "K", "K", "K", "F", "F", "F", "F", "F", "Mg", "Mg", "Mg", "Mg", "Mg", "F", "F", "F", "F", "F", "F", "F", "F", "F", "F", "K", "K", "K", "K", "K", "F", "F", "F", "F", "F", "Mg", "Mg", "Mg", "Mg", "Mg", "F", "F", "F", "F", "F", "F", "F", "F", "F", "F", "Cu", "Cu", "Cu", "Cu", "Cu", "Cu", "Cu", "Cu", "Cu", "Au", "Au", "Au", "Cu", "Cu", "Cu", "Cu", "Cu", "Cu", "Cu", "Cu", "Cu", "Au", "Au", "Au", "Cu", "Cu", "Cu", "Cu", "Cu", "Cu", "Cu", "Cu", "Cu", "Au", "Au", "Au", "Cu", "Cu", "Cu", "Cu", "Cu", "Cu", "Cu", "Cu", "Cu", "Au", "Au", "Au"], "positions_angstrom": [[-7.924, 7.924, 5.567], [-3.962, 3.962, 5.567], [-3.962, 7.924, 5.567], [-11.886, 7.924, 5.567], [0.0, 3.962, 5.567], [-5.943, 9.905, 5.5], [-1.981, 5.943, 5.5], [-5.943, 5.943, 5.5], [1.981, 1.981, 5.5], [-1.981, 1.981, 5.5], [-5.943, 9.906, 7.466], [-1.981, 5.943, 7.466], [-5.943, 5.943, 7.466], [1.981, 1.981, 7.466], [-1.981, 1.981, 7.466], [-7.924, 9.905, 7.494], [-3.962, 5.943, 7.494], [-7.924, 5.943, 7.494], [0.0, 1.981, 7.494], [0.0, 5.943, 7.494], [-5.943, 7.924, 7.494], [-1.981, 3.962, 7.494], [-5.943, 3.962, 7.494], [-9.905, 7.924, 7.494], [1.981, 3.962, 7.494], [-7.924, 7.924, 9.465], [-3.962, 3.962, 9.465], [-3.962, 7.924, 9.465], [0.0, 0.0, 9.465], [0.0, 3.962, 9.465], [-5.943, 9.905, 9.465], [-1.981, 5.943, 9.465], [-5.943, 5.943, 9.465], [1.981, 1.981, 9.465], [-1.981, 1.981, 9.465], [-5.94, 9.905, 11.45], [-1.985, 5.948, 11.442], [-5.942, 5.944, 11.447], [1.977, 1.988, 11.452], [-1.975, 1.977, 11.451], [-7.929, 9.908, 11.492], [-3.965, 5.943, 11.46], [-7.921, 5.944, 11.469], [-0.0, 1.983, 11.456], [0.004, 5.943, 11.492], [-5.944, 7.922, 11.47], [-1.98, 3.959, 11.492], [-5.943, 3.965, 11.462], [-9.907, 7.93, 11.493], [1.98, 3.964, 11.458], [-7.92, 7.924, 13.475], [-3.96, 3.964, 13.456], [-3.968, 7.932, 13.467], [0.011, -0.008, 13.463], [-0.004, 3.97, 13.456], [-5.916, 9.88, 13.447], [-2.02, 5.978, 13.436], [-5.928, 5.93, 13.468], [1.911, 2.054, 13.477], [-1.918, 1.921, 13.477], [-5.943, 9.909, 15.4], [-1.975, 5.942, 15.374], [-5.936, 5.939, 15.42], [1.984, 1.979, 15.425], [-1.994, 1.996, 15.427], [-7.926, 9.926, 15.388], [-3.945, 5.92, 15.54], [-7.92, 5.952, 15.498], [-0.01, 1.981, 15.681], [-0.005, 5.94, 15.376], [-5.951, 7.923, 15.494], [-1.964, 3.972, 15.389], [-5.93, 3.947, 15.533], [-9.919, 7.929, 15.384], [1.964, 3.972, 15.684], [0.438, 9.293, 18.153], [-10.095, 11.919, 18.058], [-4.813, 10.566, 18.193], [-2.016, 9.899, 18.322], [-8.648, 16.529, 18.182], [-7.264, 11.184, 18.192], [-1.406, 7.446, 18.156], [-7.991, 14.021, 18.061], [-2.68, 12.696, 18.188], [-4.062, 7.986, 18.113], [-10.686, 14.608, 18.143], [-5.356, 13.241, 18.165], [-2.604, 8.439, 20.244], [-9.154, 15.057, 20.195], [-7.851, 9.794, 20.234], [-5.182, 9.105, 20.23], [0.069, 7.818, 20.217], [-6.542, 14.43, 20.171], [-0.554, 10.488, 20.242], [-11.135, 13.075, 20.192], [-5.872, 11.774, 20.234], [-3.242, 11.129, 20.208], [-1.898, 5.822, 20.176], [-8.511, 12.436, 20.137], [-1.712, 11.58, 22.277], [-12.278, 14.222, 22.277], [-6.995, 12.901, 22.277], [-3.033, 6.958, 22.277], [-9.636, 13.562, 22.277], [-4.354, 12.241, 22.277], [-3.693, 9.599, 22.277], [-10.297, 16.203, 22.277], [-8.976, 10.92, 22.277], [-1.052, 8.939, 22.277], [-7.655, 15.542, 22.277], [-6.334, 10.26, 22.277], [0.489, 9.379, 24.422], [-10.077, 12.021, 24.422], [-4.794, 10.7, 24.422], [-2.152, 10.04, 24.422], [-8.756, 16.643, 24.422], [-7.435, 11.36, 24.422], [-1.492, 7.398, 24.422], [-8.095, 14.002, 24.422], [-2.813, 12.681, 24.422], [-4.133, 8.058, 24.422], [-10.737, 14.662, 24.422], [-5.454, 13.341, 24.422]]}, "structure_relaxed_by_DFT": {"cell_angstrom": [[3.962, 3.962, 0.0], [-11.886, 7.924, 0.0], [0.0, 0.0, 29.922]], "elements": ["K", "K", "K", "K", "K", "F", "F", "F", "F", "F", "Mg", "Mg", "Mg", "Mg", "Mg", "F", "F", "F", "F", "F", "F", "F", "F", "F", "F", "K", "K", "K", "K", "K", "F", "F", "F", "F", "F", "Mg", "Mg", "Mg", "Mg", "Mg", "F", "F", "F", "F", "F", "F", "F", "F", "F", "F", "K", "K", "K", "K", "K", "F", "F", "F", "F", "F", "Mg", "Mg", "Mg", "Mg", "Mg", "F", "F", "F", "F", "F", "F", "F", "F", "F", "F", "Cu", "Cu", "Cu", "Cu", "Cu", "Cu", "Cu", "Cu", "Cu", "Au", "Au", "Au", "Cu", "Cu", "Cu", "Cu", "Cu", "Cu", "Cu", "Cu", "Cu", "Au", "Au", "Au", "Cu", "Cu", "Cu", "Cu", "Cu", "Cu", "Cu", "Cu", "Cu", "Au", "Au", "Au", "Cu", "Cu", "Cu", "Cu", "Cu", "Cu", "Cu", "Cu", "Cu", "Au", "Au", "Au"], "positions_angstrom": [[-7.924, 7.924, 5.567], [-3.962, 3.962, 5.567], [-3.962, 7.924, 5.567], [-11.886, 7.924, 5.567], [0.0, 3.962, 5.567], [-5.943, 9.905, 5.5], [-1.981, 5.943, 5.5], [-5.943, 5.943, 5.5], [1.981, 1.981, 5.5], [-1.981, 1.981, 5.5], [-5.943, 9.906, 7.466], [-1.981, 5.943, 7.466], [-5.943, 5.943, 7.466], [1.981, 1.981, 7.466], [-1.981, 1.981, 7.466], [-7.924, 9.905, 7.494], [-3.962, 5.943, 7.494], [-7.924, 5.943, 7.494], [0.0, 1.981, 7.494], [0.0, 5.943, 7.494], [-5.943, 7.924, 7.494], [-1.981, 3.962, 7.494], [-5.943, 3.962, 7.494], [-9.905, 7.924, 7.494], [1.981, 3.962, 7.494], [-7.924, 7.924, 9.465], [-3.962, 3.962, 9.465], [-3.962, 7.924, 9.465], [0.0, 0.0, 9.465], [0.0, 3.962, 9.465], [-5.943, 9.905, 9.465], [-1.981, 5.943, 9.465], [-5.943, 5.943, 9.465], [1.981, 1.981, 9.465], [-1.981, 1.981, 9.465], [-5.943, 9.904, 11.444], [-1.984, 5.945, 11.435], [-5.945, 5.944, 11.44], [1.974, 1.987, 11.452], [-1.976, 1.975, 11.45], [-7.932, 9.909, 11.479], [-3.965, 5.941, 11.446], [-7.924, 5.945, 11.45], [-0.002, 1.982, 11.449], [0.005, 5.94, 11.475], [-5.946, 7.923, 11.45], [-1.979, 3.956, 11.475], [-5.942, 3.963, 11.447], [-9.91, 7.931, 11.48], [1.979, 3.963, 11.449], [-7.924, 7.922, 13.47], [-3.967, 3.965, 13.455], [-3.969, 7.928, 13.464], [0.006, -0.007, 13.469], [-0.009, 3.969, 13.463], [-5.922, 9.881, 13.418], [-2.005, 5.963, 13.401], [-5.941, 5.939, 13.427], [1.91, 2.052, 13.459], [-1.925, 1.924, 13.46], [-5.946, 9.905, 15.37], [-1.987, 5.946, 15.336], [-5.941, 5.938, 15.378], [1.984, 1.974, 15.413], [-2.002, 1.998, 15.414], [-7.927, 9.923, 15.356], [-3.956, 5.93, 15.437], [-7.924, 5.953, 15.449], [-0.014, 1.983, 15.644], [-0.015, 5.933, 15.359], [-5.957, 7.921, 15.446], [-1.971, 3.975, 15.366], [-5.935, 3.952, 15.437], [-9.924, 7.924, 15.351], [1.968, 3.97, 15.649], [0.422, 9.278, 18.195], [-10.104, 11.912, 18.08], [-4.826, 10.567, 18.207], [-2.02, 9.901, 18.318], [-8.639, 16.519, 18.187], [-7.271, 11.191, 18.186], [-1.395, 7.461, 18.199], [-7.988, 14.029, 18.084], [-2.683, 12.71, 18.205], [-4.059, 7.98, 18.105], [-10.676, 14.597, 18.148], [-5.367, 13.249, 18.169], [-2.606, 8.438, 20.234], [-9.153, 15.053, 20.193], [-7.849, 9.795, 20.226], [-5.176, 9.096, 20.224], [0.082, 7.8, 20.227], [-6.545, 14.427, 20.17], [-0.554, 10.486, 20.23], [-11.133, 13.069, 20.189], [-5.875, 11.768, 20.223], [-3.243, 11.13, 20.192], [-1.896, 5.818, 20.167], [-8.508, 12.432, 20.132], [-1.711, 11.58, 22.244], [-12.277, 14.222, 22.244], [-6.994, 12.901, 22.244], [-3.032, 6.958, 22.244], [-9.635, 13.561, 22.244], [-4.353, 12.241, 22.244], [-3.692, 9.599, 22.244], [-10.296, 16.203, 22.244], [-8.975, 10.92, 22.244], [-1.051, 8.939, 22.244], [-7.654, 15.542, 22.244], [-6.334, 10.26, 22.244], [0.49, 9.379, 24.389], [-10.076, 12.02, 24.389], [-4.793, 10.7, 24.389], [-2.151, 10.04, 24.389], [-8.755, 16.643, 24.389], [-7.434, 11.36, 24.389], [-1.491, 7.398, 24.389], [-8.095, 14.002, 24.389], [-2.812, 12.681, 24.389], [-4.132, 8.058, 24.389], [-10.736, 14.662, 24.389], [-5.453, 13.341, 24.389]]}, "run_times": ["search of a film's placings with PET-MAD (123 atoms): 52 s on 16 vCPUs (AMD EPYC).", "r²SCAN+rVV10 relaxation of a slab, 5 runs (48 to 123 atoms): 77 to 256 s each on 16 vCPUs (AMD EPYC).", "r²SCAN+rVV10 levels of a slab (123 atoms): 116 s on 16 vCPUs (AMD EPYC)."]}